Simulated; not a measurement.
{"formula": "Rh2ZrAl", "space_group": "P4/mmm", "property": "plasma frequency and Fermi velocity", "method": {"name": "r²SCAN", "program": "The DFT code and BoltzTraP2 26.3.1", "known_error": "In our tests on 28 metals, its plasma frequencies missed the measured ones by 13% in the median and were mostly too high, most of all in the magnets Fe and FeSn, at 1.7 and 2.6 times the measured."}, "notes": ["BoltzTraP2 interpolated the bands from 312 irreducible k-points. The sums over the Fermi surface are at 300 K, without spin–orbit coupling. The plasma frequency is Drude's, unscreened. All electrons are taken to have one mean free path λ, which isn't calculated. Correlations that make electrons heavier are left out."], "caution": "The crystal's structure or ground state is in some doubt; see the notes after the results.", "structure": {"cell": {"a": 3.016, "c": 6.76}, "sites": [["Rh", "2g", 0, 0, 0.279], ["Zr", "1c", 0.5, 0.5, 0], ["Al", "1d", 0.5, 0.5, 0.5]], "relaxed_in": "r²SCAN", "starting_structure": "a calculated one from the Open Quantum Materials Database"}, "values": {"plasma_frequency_eV": 5.53, "rms_fermi_velocity_1e5_m_per_s": 6.01, "resistivity_times_mean_free_path_1e-16_ohm_m2": 10.4, "lowest_plasma_frequency_eV": 4.99, "highest_plasma_frequency_eV": 6.48, "resistivity_times_mean_free_path_along_best_axis_1e-16_ohm_m2": 7.86, "resistivity_times_mean_free_path_along_worst_axis_1e-16_ohm_m2": 12.4}, "ground_state": {"method": "r²SCAN", "program": "dft", "energy_above_hull_meV_per_atom": 87, "magnetic_order": "none"}, "notes_on_the_results": {"notes": ["The plasma frequency is 4.99 eV in the ab plane and 6.48 along c, with a root mean square of 5.53. On their own k-mesh, these sums have 0.50 states per eV and atom at the Fermi level.", "The resistivity times λ is 12.4 × 10⁻¹⁶ Ω m² in the ab plane and 7.86 along c, with a harmonic mean of 10.4.", "The remaining notes are on the crystal's structure and ground state.", "The crystal lies 87 meV per atom above another structure of this formula, one from OQMD in space group I4/mmm."]}, "run_times": {"this_property": ["r²SCAN single point with band energies, 3 runs (4 atoms, 648 k-points): from 9 s (bands at 126 k-points) to 11 s (bands at 320 k-points) on 4 vCPUs (Intel Xeon), summing to 31 s.", "BoltzTraP2, band interpolation and Boltzmann transport, 2 runs (4 atoms): 12 s (6 bands, 126 irreducible k-points) and 20 s (7 bands, 312 irreducible k-points) on 4 vCPUs (Intel Xeon).", "Together these used 4.2 vCPU-minutes."]}}